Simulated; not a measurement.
{"formula": "Pd3Se4", "space_group": "Fd-3m", "property": "electric field gradients and quadrupole couplings", "method": {"name": "r²SCAN", "program": "dft", "known_error": "In our tests on 74 crystals, 83 quadrupole couplings of various elements lay typically 10% from the measured ones, and within 25% four times in five, though small ones can be far off."}, "notes": ["The gradients are for atoms at rest. Vzz is the tensor's principal value of largest size. A site's number counts its element's sites in the structure's order."], "structure": {"origin_choice": 2, "cell": {"a": 10.547}, "sites": [["Pd", "8a", 0.125, 0.125, 0.125], ["Pd", "16d", 0.5, 0.5, 0.5], ["Se", "32e", 0.2602, 0.2602, 0.2602]], "relaxed_in": "r²SCAN", "starting_structure": "a calculated one from the Alexandria database"}, "values": {"sites": {"Pd1": {"Vzz_1e21_V_per_m2": 0.0}, "Pd2": {"Vzz_1e21_V_per_m2": null}, "Se": {"Vzz_1e21_V_per_m2": 3.06, "asymmetry": 0.0, "Vzz_axis": "along ⟨111⟩ (towards a neighbouring Pd)"}}}, "ground_state": {"method": "r²SCAN", "program": "dft", "energy_above_hull_meV_per_atom": 36, "magnetic_order": "none"}, "notes_on_the_results": {"notes": ["In 10²¹ V/m², Vzz comes out as −2.67 (asymmetry 0.00) at Pd2. That isn't given as a value, since it's what is left of large parts that cancel, on which our codes have disagreed.", "Among the atoms of Se, Vzz lies along 4 different directions.", "By Löwdin's projections, Se's p orbital along the axis of Vzz holds 1.44 electrons, and the two across it 1.46 each on average. These counts move charge from anions to cations, so they compare only between sites with like neighbours, and to about 0.03 electron. In our tests an imbalance of under 0.2 electron followed the gradient poorly.", "The remaining notes are on the crystal's structure and ground state.", "An estimate puts this formula's other structure higher. It rests on a stored DFT result in the DFT code's r²SCAN+rVV10, shifted by a fit to the scale of the DFT code's r²SCAN. Only the shift depends on a structure that a learned potential relaxed."]}, "run_times": {"this_property": ["r²SCAN single point with electric field gradients, 2 runs (14 atoms): 12 s (7×7×7 k-mesh) and 17 s (9×9×9 k-mesh) on 4 vCPUs (AMD EPYC).", "r²SCAN single point (14 atoms, 7×7×7 k-mesh): 18 s on 4 vCPUs (AMD EPYC).", "Together these used 3.1 vCPU-minutes."]}}